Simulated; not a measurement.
{"series": "A molecule breaks one of a surface atom's bonds (the etchant: HF; the surface: α-cristobalite SiO₂(101) with 4.9 single silanols per nm²; the site: 1; the bond: to *O (a back bond); the atom's end groups: F; the atom's bonds to the solid: 3; the reacting element: Zr)", "what_changes": "the proton's relay", "about": "These values are gathered from the members' own records, and the series may have further members that aren't given here. A pair of members is compared in the methods that have both. The methods disagree on it if two put it in opposite orders, each by more than any stated margin, and it's otherwise too close to tell if one is within that margin. Signs are counted likewise. A percentage is null where the mean size is within the margin. Agreement between methods doesn't show that they're right.", "quantities": [{"quantity": "the largest rise on the whole way from the reactants to the products, any desorption included, in eV", "methods_and_checks": ["Plane-wave PAW DFT on slabs in VASP 6.6.1, with no zero-point terms. A learned potential proposed the structures, r²SCAN+rVV10 converged them, and any other method is a single point on those. Where 17 saddles from the same search were set against experiments, mostly for small molecules on silicon and metals, r²SCAN+rVV10's energy from the gas was off by 0.38 eV on average (70% of their mean size), and too low in 16. Against seven measured activation energies of eliminations from silanes, halodisilanes and germanes in the gas, r²SCAN+rVV10 with zero-point terms was off by 0.18 eV on average (8%), and missed our mark on the changes between like reactions (0.28 eV off, or about 100% of their mean size). On those molecules ωB97M-V (7%) and CCSD(T) (5%) met our marks. The highest step of one atom's removal didn't predict the measured activation energies of eight whole etches of Si and SiO₂, and missed our mark. Three of those, all by halogens or their atoms, had a stage for which no path to a stable product was found, and the other five were off by 0.8 eV on average (about 80%). These checks, and any counts of repeated searches, are from calculations in our DFT code, another code. The quickest 26 of 28 steps that were searched afresh in both codes had the same sort of outcome, though in one a search found only a part of the path. Their r²SCAN+rVV10 barriers and other energies differed by a mean 0.018 eV (under 2%), and by at most 0.05 eV but for two reaction energies (0.13 and 0.28 eV), whose searches probably found different products. The other 2 weren't compared. RPBE has no dispersion term, so can put a state that dispersion binds, as it does a large adsorbed molecule, far too high. The methods' agreement is therefore also counted without it. A value “on a cluster” is a hybrid's on the slab, corrected to the named method on a cluster that is cut from it, and so isn't independent of that hybrid's."], "members": [{"member": "H₂O", "note": "No saddle was found. Its own record lists a doubt. The bond may stay as a dative one, so this is an addition across it. It includes the relay's own desorption. In r²SCAN+rVV10 its surface after the step lies 0.35 eV above the lowest product found, so a better way to the gas may need up to that much less.", "r²SCAN+rVV10": 0.86, "CCSD(T) on a cluster": 0.77, "HSE06-D3(BJ)": 0.81, "rev-vdW-DF2": 0.8, "RPBE": 0.48, "ωB97M-V on a cluster": 0.79}, {"member": "none", "note": "Its own record lists a doubt. The bond may stay as a dative one, so this is an addition across it.", "r²SCAN+rVV10": 0.38, "CCSD(T) on a cluster": 0.48, "HSE06-D3(BJ)": 0.38, "rev-vdW-DF2": 0.38, "RPBE": 0.32, "ωB97M-V on a cluster": 0.47}], "agreement": {"margin": 0.03, "all methods but CCSD(T) on a cluster and RPBE and ωB97M-V on a cluster": {"on_each_member's_sign": {"agree": 2, "disagree": 0}, "on_each_pair's_order": {"agree": 1, "disagree": 0}}, "all methods": {"on_each_member's_sign": {"agree": 2, "disagree": 0}, "on_each_pair's_order": {"agree": 1, "disagree": 0}}, "HSE06-D3(BJ) against r²SCAN+rVV10": {"on_each_member's_sign": {"agree": 2, "disagree": 0}, "on_each_pair's_order": {"agree": 1, "disagree": 0}, "mean_difference": -0.025, "mean_absolute_difference_as_percent_of_the_mean_size": 4.0, "mean_absolute_difference_in_changes_between_members_as_percent_of_their_mean_size": 10.4}, "rev-vdW-DF2 against r²SCAN+rVV10": {"on_each_member's_sign": {"agree": 2, "disagree": 0}, "on_each_pair's_order": {"agree": 1, "disagree": 0}, "mean_difference": -0.03, "mean_absolute_difference_as_percent_of_the_mean_size": 4.8, "mean_absolute_difference_in_changes_between_members_as_percent_of_their_mean_size": 12.5}, "CCSD(T) on a cluster against r²SCAN+rVV10": {"on_each_member's_sign": {"agree": 2, "disagree": 0}, "on_each_pair's_order": {"agree": 1, "disagree": 0}, "mean_difference": 0.005, "mean_absolute_difference_as_percent_of_the_mean_size": 15.3, "mean_absolute_difference_in_changes_between_members_as_percent_of_their_mean_size": 39.6}, "RPBE against r²SCAN+rVV10": {"on_each_member's_sign": {"agree": 2, "disagree": 0}, "on_each_pair's_order": {"agree": 1, "disagree": 0}, "mean_difference": -0.22, "mean_absolute_difference_as_percent_of_the_mean_size": 35.5, "mean_absolute_difference_in_changes_between_members_as_percent_of_their_mean_size": 66.7}, "ωB97M-V on a cluster against r²SCAN+rVV10": {"on_each_member's_sign": {"agree": 2, "disagree": 0}, "on_each_pair's_order": {"agree": 1, "disagree": 0}, "mean_difference": 0.01, "mean_absolute_difference_as_percent_of_the_mean_size": 12.9, "mean_absolute_difference_in_changes_between_members_as_percent_of_their_mean_size": 33.3}}}, {"quantity": "the reaction energy, in eV", "methods_and_checks": ["Plane-wave PAW DFT on slabs in VASP 6.6.1, with no zero-point terms. A learned potential proposed the structures, r²SCAN+rVV10 converged them, and any other method is a single point on those. Where 17 saddles from the same search were set against experiments, mostly for small molecules on silicon and metals, r²SCAN+rVV10's energy from the gas was off by 0.38 eV on average (70% of their mean size), and too low in 16. Against seven measured activation energies of eliminations from silanes, halodisilanes and germanes in the gas, r²SCAN+rVV10 with zero-point terms was off by 0.18 eV on average (8%), and missed our mark on the changes between like reactions (0.28 eV off, or about 100% of their mean size). On those molecules ωB97M-V (7%) and CCSD(T) (5%) met our marks. The highest step of one atom's removal didn't predict the measured activation energies of eight whole etches of Si and SiO₂, and missed our mark. Three of those, all by halogens or their atoms, had a stage for which no path to a stable product was found, and the other five were off by 0.8 eV on average (about 80%). These checks, and any counts of repeated searches, are from calculations in our DFT code, another code. The quickest 26 of 28 steps that were searched afresh in both codes had the same sort of outcome, though in one a search found only a part of the path. Their r²SCAN+rVV10 barriers and other energies differed by a mean 0.018 eV (under 2%), and by at most 0.05 eV but for two reaction energies (0.13 and 0.28 eV), whose searches probably found different products. The other 2 weren't compared. RPBE has no dispersion term, so can put a state that dispersion binds, as it does a large adsorbed molecule, far too high. The methods' agreement is therefore also counted without it. A value “on a cluster” is a hybrid's on the slab, corrected to the named method on a cluster that is cut from it, and so isn't independent of that hybrid's. A relay comes back unchanged, so it can't change this energy. Any differences here only show which forms of the surface and the product each case's search found."], "members": [{"member": "H₂O", "note": "Its own record lists a doubt. The bond may stay as a dative one, so this is an addition across it. It's to the lowest product found, which is at another bond or site than the path. The path's own is -1.05 eV in r²SCAN+rVV10.", "r²SCAN+rVV10": -1.39, "HSE06-D3(BJ)": -1.24, "rev-vdW-DF2": -1.26, "RPBE": -0.92}, {"member": "none", "note": "Its own record lists a doubt. The bond may stay as a dative one, so this is an addition across it. It's to the lowest product found, which is at another bond or site than the path. The path's own is -0.95 eV in r²SCAN+rVV10.", "r²SCAN+rVV10": -1.39, "HSE06-D3(BJ)": -1.24, "rev-vdW-DF2": -1.26, "RPBE": -0.92}], "agreement": {"margin": 0.03, "all methods but RPBE": {"on_each_member's_sign": {"agree": 2, "disagree": 0}, "on_each_pair's_order": {"agree": 0, "disagree": 0, "too_close_to_tell": 1}}, "all methods": {"on_each_member's_sign": {"agree": 2, "disagree": 0}, "on_each_pair's_order": {"agree": 0, "disagree": 0, "too_close_to_tell": 1}}, "HSE06-D3(BJ) against r²SCAN+rVV10": {"on_each_member's_sign": {"agree": 2, "disagree": 0}, "on_each_pair's_order": {"agree": 0, "disagree": 0, "too_close_to_tell": 1}, "mean_difference": 0.15, "mean_absolute_difference_as_percent_of_the_mean_size": 10.8, "mean_absolute_difference_in_changes_between_members_as_percent_of_their_mean_size": null}, "rev-vdW-DF2 against r²SCAN+rVV10": {"on_each_member's_sign": {"agree": 2, "disagree": 0}, "on_each_pair's_order": {"agree": 0, "disagree": 0, "too_close_to_tell": 1}, "mean_difference": 0.13, "mean_absolute_difference_as_percent_of_the_mean_size": 9.4, "mean_absolute_difference_in_changes_between_members_as_percent_of_their_mean_size": null}, "RPBE against r²SCAN+rVV10": {"on_each_member's_sign": {"agree": 2, "disagree": 0}, "on_each_pair's_order": {"agree": 0, "disagree": 0, "too_close_to_tell": 1}, "mean_difference": 0.47, "mean_absolute_difference_as_percent_of_the_mean_size": 33.8, "mean_absolute_difference_in_changes_between_members_as_percent_of_their_mean_size": null}}}]}